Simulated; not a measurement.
{"formula": "Sc12Os3Br16", "space_group": "P-1", "property": "Mössbauer parameters", "of": {"nucleus": "189Os"}, "method": {"name": "r²SCAN+rVV10", "program": "dft", "known_error": "These runs use the DFT code's usual PAW data, as the ground state did."}, "notes": ["The parameters are for atoms at rest. Velocities are for the γ ray of 36.2 keV. The coupling is eQVzz, for the ground level's tabulated quadrupole moment Q of +860 mb (Stone, IAEA, INDC(NDS)-0833, 2021). A site's number counts its element's sites in the structure's order.", "The hyperfine field rests on the calculated magnetic order, leaves out its orbital and dipolar parts, which can be as large, and isn't given as a value. It has hardly been tested at this nucleus, and may be several times off.", "The isomer shift is against a source of ¹⁸⁹Ir, from the density at the nucleus by a straight line that is fitted to the measured shifts of 5 sites. So few sites, none of them in an alloy, make the known error itself unsure, and three of them are complex ions, which we calculated in salts of our own choice. We haven't compared this nucleus's calculated couplings with measured ones.", "Spin–orbit coupling is left out, which can move the gradients at and beside Os. In our tests it moved some heavy elements' by next to nothing, and Bi's in Bi₂Se₃ by over half.", "The gradients are those of the magnetic state, whose order, uneven filling of the orbitals or slight distortion can give a site a gradient or an asymmetry that the structure's symmetry forbids.", "The remaining notes are on the crystal's structure and ground state.", "r²SCAN+rVV10 can choose the wrong magnetic order, or give one to a crystal that really has none."], "caution": "The crystal's structure or ground state is in some doubt; see the notes after the results.", "values": {"sites": {"Os1": {"isomer_shift_mm_per_s": -1.5, "quadrupole_coupling_mm_per_s": 1.13, "Vzz_1e21_V_per_m2": 1.58, "asymmetry": 0.74, "Vzz_axis": "towards a neighbouring Os", "contact_hyperfine_field_T": null}, "Os2": {"isomer_shift_mm_per_s": -2.08, "quadrupole_coupling_mm_per_s": -22.44, "Vzz_1e21_V_per_m2": -31.5, "asymmetry": 0.03, "Vzz_axis": "along a (towards a neighbouring Os)", "contact_hyperfine_field_T": null}}, "mean_isomer_shift_mm_per_s": -1.89}, "structure": {"cell": {"a": 9.005, "b": 10.489, "c": 11.153, "alpha": 116.7, "beta": 102.26, "gamma": 102.1}, "sites": [["Sc", "2i", 0.0729, 0.7445, 0.8446], ["Sc", "2i", 0.1341, 0.0374, 0.8117], ["Sc", "2i", 0.2202, 0.9621, 0.1876], ["Sc", "2i", 0.2816, 0.2562, 0.1549], ["Sc", "2i", 0.3974, 0.843, 0.7531], ["Sc", "2i", 0.4543, 0.7902, 0.0231], ["Os", "1a", 0, 0, 0], ["Os", "2i", 0.3379, 1.0002, 0.9987], ["Br", "2i", 0.0687, 0.7439, 0.5962], ["Br", "2i", 0.0767, 0.9125, 0.3548], ["Br", "2i", 0.1655, 0.6548, 0.0351], ["Br", "2i", 0.2003, 0.499, 0.2964], ["Br", "2i", 0.3151, 0.3428, 0.9569], ["Br", "2i", 0.3313, 0.5682, 0.7374], ["Br", "2i", 0.4034, 0.2572, 0.4036], ["Br", "2i", 0.4466, 0.0639, 0.6836]], "relaxed_in": "r²SCAN+rVV10", "starting_structure": "a guess, made by putting other elements into another crystal's structure, and relaxing or resizing it with learned potentials"}, "ground_state": {"method": "r²SCAN+rVV10", "program": "dft", "energy_above_hull_meV_per_atom": 32, "magnetic_order": "ferrimagnetic", "kind_of_order_is_decided_in_this_method": false}, "notes_on_the_results": {"notes": ["At Os1 the calculation gives a contact hyperfine field of −11.0 T, counted as positive along the crystal's net spin moment.", "At Os2 the calculation gives a contact hyperfine field of −38.9 T, counted as positive along the crystal's net spin moment.", "By Löwdin's projections in the DFT code, Os1's d orbitals hold 7.07 electrons, and dxy + dx²−y² − (dxz + dyz)/2 − dz² is +0.10, with z along the axis of Vzz; Os2's d orbitals hold 7.23 electrons, and dxy + dx²−y² − (dxz + dyz)/2 − dz² is +0.11, with z along the axis of Vzz. These counts move charge from anions to cations, so they compare only between sites with like neighbours, and to about 0.03 electron. A positive imbalance makes Vzz more positive, but uneven p orbitals, which aren't counted, often outweigh it.", "The remaining notes are on the crystal's structure and ground state.", "The magnetic order is undecided, since the lowest states are too close to rank with confidence.", "The ground state's band edges weren't searched for again with spin–orbit coupling, so its gap with that may be too wide.", "In r²SCAN+rVV10, a gap as narrow as this crystal's is often half the real one, or less."]}, "run_times": {"this_property": ["r²SCAN+rVV10 single point with electric field gradients (31 atoms, 4×4×4 k-mesh, spin-polarised): 3.7 min on 16 vCPUs (Intel Xeon).", "r²SCAN+rVV10 single point (31 atoms, 4×4×4 k-mesh, spin-polarised): 5.4 min on 16 vCPUs (Intel Xeon).", "Together these used 2.4 vCPU-hours."]}}